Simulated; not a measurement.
{"formula": "SrSe2", "space_group": "I4/mcm", "property": "spin–orbit splittings at the band edges", "method": {"name": "r²SCAN with spin–orbit coupling", "program": "dft", "known_error": "In our tests on 11 semiconductors with no atom heavier than tellurium, r²SCAN's split-off energies were typically 5% under the measured ones (in Carrier and Wei, arXiv:cond-mat/0403409), while its gaps are usually too narrow, and its spin splittings have had only one test against measurement (Sakano et al., arXiv:1205.3005)."}, "notes": ["The bands, and so the gap, were made self-consistent with spin–orbit coupling, with no atom moved.", "The crystal has an inversion, which with time reversal keeps every level twofold, so no band's spins are split.", "Coordinates of k are in the reciprocal axes of the conventional cell."], "caution": "The crystal's structure or ground state is in some doubt; see the notes after the results.", "structure": {"cell": {"a": 6.425, "c": 7.945}, "sites": [["Sr", "4a", 0, 0, 0.25], ["Se", "8h", 0.1321, 0.6321, 0]], "relaxed_in": "r²SCAN+rVV10", "starting_structure": "a calculated one from the Alexandria database"}, "values": {"r²SCAN_gap_without_the_coupling_eV": 0.97, "r²SCAN_gap_with_the_coupling_eV": 0.96, "valence_top_at": "zone-boundary point k = (0, 0, 1)", "conduction_bottom_at": "near k = (0.27, 0.26, 0.01)", "valence_spin_splitting_meV": 0, "valence_spin_splitting_coefficient_α_eV_Å": 0, "conduction_spin_splitting_meV": 0, "conduction_spin_splitting_coefficient_α_eV_Å": 0}, "ground_state": {"method": "r²SCAN+rVV10", "program": "dft", "energy_above_hull_meV_per_atom": 6, "magnetic_order": "none"}, "notes_on_the_results": {"notes": ["Without the coupling, neither edge is a threefold level that lies clear of the other bands, so no split-off energy is given.", "The remaining notes are on the crystal's structure and ground state.", "Learned potentials relaxed some other structures of this formula and put them higher, and DFT didn't calculate them, so one may still be lower.", "At its size, the gap in r²SCAN+rVV10 is typically 20 to 40% too narrow, by our tests, and can be under half the real one."]}, "run_times": {"this_property": ["r²SCAN single point, 2 runs (6 atoms): 5 s (75 k-points) and 5 s (6×6×6 k-mesh) on 4 vCPUs (AMD EPYC).", "r²SCAN single point with band energies, 3 runs (6 atoms, 75 k-points): from 6 s (bands at 27 k-points) to 9 s (bands at 40 k-points) on 4 vCPUs (AMD EPYC), summing to 24 s.", "r²SCAN+SOC single point with band energies (6 atoms, 75 k-points, with a search for the band edges over many further k-points): 11 s on 16 vCPUs (AMD EPYC).", "Together these used 5.2 vCPU-minutes."]}}